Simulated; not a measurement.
{"formula": "Ag2ZnSnTe3S", "space_group": "Cm", "property": "Seebeck coefficient against doping and temperature", "of": {"carriers": "holes"}, "method": {"name": "Boltzmann equation at a constant relaxation time, on HSE06's bands with spin–orbit coupling, as our own script fitted them to its levels and r²SCAN's", "program": "The DFT code and BoltzTraP2 26.3.1", "known_error": "In our tests on five undoped semimetals at 300 K, it had the wrong sign in two, and missed the measured coefficients by 8 to 79 μV/K, while it gave another, Fe₂VAl, a false gap of about 1 eV. In later tests with the DFT code on ScAs and WSi₂, whose bands overlap by over 1 eV, it had the right signs, and missed their small coefficients by up to 7 μV/K. In our tests on 16 doped crystals with gaps under 1 eV in r²SCAN, it missed 66 measured coefficients by 20 μV/K in the median, and nine in ten by under 70."}, "notes": ["BoltzTraP2 interpolated the bands from 372 k-points that symmetry leaves distinct, and misses further points near the edges by about 2 meV.", "The undoped values hang on the gap, and the coefficient above all on the assumption that electrons and holes have the same relaxation time. At 300 K they hold only for a perfect crystal, since a real one's defects can outnumber so few carriers.", "Each mass is that of one parabolic band with as many holes and the same conductivity or Seebeck coefficient. Those are of the holes alone, and count the undoped crystal's own among them.", "The values without an axis are for grains of all orientations side by side. In so low a symmetry the axes are the conductivity's principal ones, which are found anew at each doping and temperature.", "While one sign of carrier conducts, the coefficient depends on how the relaxation time changes with energy, and not on its length. The second set of values has scattering in proportion to the density of states, which in doped crystals missed measurements by more, nearly always falling short, and sometimes had the wrong sign.", "Doping only moves the Fermi level in the static crystal's bands, which is crude at 10²¹ per cm³. Phonon drag and polarons are left out, and whether the crystal can be so doped or so heated isn't calculated.", "The remaining notes are on the crystal's structure and ground state.", "r²SCAN+rVV10 puts Cu's and Ag's filled d levels too high, so such a compound's gap is typically 0.6 to 1.1 eV too narrow, and can close."], "caution": "Some of these results are doubtful; see the notes after them.", "values": {"net_doping_per_cm3": [1e+18, 1e+19, 1e+20, 1e+21], "seebeck_coefficient_microvolt_per_K": {"300 K": [384, 216, 110, 50], "600 K": [397, 365, 204, 85], "900 K": [-48, 326, 265, 111]}, "seebeck_coefficient_with_scattering_by_density_of_states_microvolt_per_K": {"300 K": [268, 97, 32, 35], "600 K": [-118, 205, 79, 45], "900 K": [-219, -93, 124, 59]}, "seebeck_coefficient_by_axis_microvolt_per_K": {"best conducting": {"300 K": [379, 213, 111, 52], "600 K": [468, 367, 208, 85], "900 K": [122, 386, 268, 109]}, "second": {"300 K": [414, 238, 110, 33], "600 K": [336, 360, 189, 68], "900 K": [-334, 264, 245, 98]}, "third": {"300 K": [369, 202, 109, 55], "600 K": [-17, 351, 211, 117], "900 K": [-127, 2, 287, 163]}}, "conductivity_over_relaxation_time_1e18_per_ohm_m_s": {"300 K": [0.088, 0.77, 5.9, 40], "600 K": [0.073, 0.59, 5.2, 38], "900 K": [0.39, 0.58, 4.5, 36]}, "conductivity_over_relaxation_time_by_axis_1e18_per_ohm_m_s": {"best conducting": {"300 K": [0.21, 1.8, 13, 96], "600 K": [0.16, 1.3, 12, 91], "900 K": [0.62, 1.3, 10, 84]}, "second": {"300 K": [0.041, 0.39, 3.5, 17], "600 K": [0.042, 0.31, 2.8, 16], "900 K": [0.3, 0.31, 2.3, 15]}, "third": {"300 K": [0.017, 0.14, 0.93, 6.3], "600 K": [0.021, 0.1, 0.85, 6.9], "900 K": [0.26, 0.17, 0.82, 7.6]}}, "undoped_seebeck_coefficient_microvolt_per_K": {"300 K": -294, "600 K": -172, "900 K": -115}, "undoped_seebeck_coefficient_with_scattering_by_density_of_states_microvolt_per_K": {"300 K": -623, "600 K": -326, "900 K": -215}, "undoped_seebeck_coefficient_by_axis_microvolt_per_K": {"best conducting": {"300 K": -67, "600 K": -3, "900 K": 44}, "second": {"300 K": -665, "600 K": -418, "900 K": -344}, "third": {"300 K": -422, "600 K": -241, "900 K": -176}}, "undoped_conductivity_over_relaxation_time_1e18_per_ohm_m_s": {"300 K": 0.0004, "600 K": 0.057, "900 K": 0.42}, "undoped_conductivity_over_relaxation_time_by_axis_1e18_per_ohm_m_s": {"best conducting": {"300 K": 0.00064, "600 K": 0.084, "900 K": 0.62}, "second": {"300 K": 0.0003, "600 K": 0.046, "900 K": 0.35}, "third": {"300 K": 0.00027, "600 K": 0.04, "900 K": 0.29}}, "undoped_carriers_of_each_sign_per_cm3": {"300 K": 1200000000000000.0, "600 K": 2.5e+17, "900 K": 2.5e+18}, "fermi_level_below_the_valence_band_top_eV": {"300 K": [-0.04, 0.02, 0.12, 0.31], "600 K": [-0.17, -0.06, 0.08, 0.3], "900 K": [-0.26, -0.16, 0.02, 0.28]}, "conductivity_mass_in_electron_masses": {"300 K": [0.32, 0.37, 0.48, 0.71], "600 K": [0.47, 0.48, 0.54, 0.74], "900 K": [0.59, 0.59, 0.62, 0.79]}, "seebeck_mass_in_electron_masses": {"300 K": [0.43, 0.51, 0.87, 1.7], "600 K": [0.83, 0.86, 1.1, 1.5], "900 K": [1.1, 1.1, 1.2, 1.4]}, "highest_power_factor_over_relaxation_time_1e10_W_per_m_K2_s": {"300 K": 12, "600 K": 31, "900 K": 48}, "doping_at_that_power_factor_per_cm3": {"300 K": 6e+20, "600 K": 5e+20, "900 K": 6e+20}, "seebeck_coefficient_at_that_power_factor_microvolt_per_K": {"300 K": 65, "600 K": 117, "900 K": 149}, "with_a_coefficient_of_at_least_100_microvolt_per_K": {"highest_power_factor_over_relaxation_time_1e10_W_per_m_K2_s": {"300 K": 7.6}, "doping_at_that_power_factor_per_cm3": {"300 K": 1e+20}, "seebeck_coefficient_at_that_power_factor_microvolt_per_K": {"300 K": 101}}, "gap_of_these_bands_eV": 0.39}, "structure": {"cell": {"a": 8.418, "b": 8.656, "c": 7.628, "beta": 123.26}, "sites": [["Ag", "4b", 0, 0.2216, 0], ["Zn", "2a", 0.4659, 0, 0.4602], ["Sn", "2a", 0.9992, 0, 0.4731], ["Te", "2a", 0.6027, 0, 0.2151], ["Te", "4b", 0.1098, 0.262, 0.721], ["S", "2a", 0.1317, 0, 0.2521]], "relaxed_in": "r²SCAN+rVV10", "starting_structure": "a calculated one from the Open Quantum Materials Database"}, "ground_state": {"method": "r²SCAN+rVV10", "program": "dft", "energy_above_hull_meV_per_atom": 100, "magnetic_order": "none"}, "notes_on_the_results": {"notes": ["The bands are r²SCAN's, corrected by a fit to HSE06's own levels at 39 k-points. Near the edges the fit misses a point that is left out of it by about 7 meV, on average.", "The bands have a gap of 0.39 eV, against a gap of 0.03 eV in r²SCAN with spin–orbit coupling. HSE06 was made self-consistent on a thin k-mesh, which can widen a narrow gap by about 0.05 eV.", "Within 0.3 eV of their top, the valence bands have maxima at a point near k = (0, 0.06, 0) (one valley, in one spin–orbit branch) and at the zone-boundary point k = (1, 0, −0.5) (one valley, 0.17 eV lower). Here k is in the reciprocal axes of the conventional cell. Valleys with a barrier of under 15 meV between them count as one. Where the coupling parts the spins, a valley that is named for a point may lie beside it.", "If the real crystal has a gap, even HSE06 may leave it too narrow or closed, since the structure was relaxed without one, which can move the bonds that set it.", "The undoped crystal's own electrons and holes change the coefficient by 10 μV/K or more up to 10¹⁸ per cm³ at 600 K and up to 10¹⁹ at 900 K, and the second set's often at heavier doping and lower temperature too. Those values, of which some even have their sign reversed, hang on the gap, and on giving electrons and holes the same relaxation time.", "The highest power factor is sought among the dopings of 10¹⁷ to 10²¹ per cm³ that give the coefficient the carriers' own sign, and leave the Fermi level within 0.5 eV of the gap. At 300 K its coefficient is under 100 μV/K in size, so the carriers' own conduction of heat would leave a poor thermoelectric."]}, "run_times": {"this_property": ["r²SCAN single point (8 atoms, 36 k-points): 5 s on 4 vCPUs (Intel Xeon 6975P-C).", "r²SCAN single point (8 atoms, 384 k-points): 13 s on 16 vCPUs (AMD EPYC).", "r²SCAN single point with band energies (8 atoms, 180 k-points, bands at 289 k-points): 27 s on 16 vCPUs (AMD EPYC).", "r²SCAN single point with band energies (8 atoms, 180 k-points, bands at 30 k-points): 33 s on 4 vCPUs (AMD EPYC).", "r²SCAN+SOC single point with band energies, 8 runs (8 atoms, 245 k-points): from 31 s (bands at 8 k-points) to 71 s (bands at 116 k-points) on 16 vCPUs (AMD EPYC), summing to 7.5 min.", "Gaussian-process model of a hybrid's correction to the bands, 3 runs: 2 s each on 4 vCPUs (Intel Xeon), summing to 6 s.", "HSE06+SOC single point with band energies, 2 runs (8 atoms, 16 k-points, light settings): 2.5 min (bands at 13 k-points) and 2.8 min (bands at 18 k-points) on 16 vCPUs.", "BoltzTraP2, band interpolation and Boltzmann transport (8 atoms, 8 bands, 372 irreducible k-points): 18 s on 4 vCPUs (Intel Xeon).", "BoltzTraP2, band interpolation and search for valleys (8 atoms, 8 bands, 372 irreducible k-points): 17 s on 4 vCPUs (Intel Xeon).", "Together these used 3.7 vCPU-hours."]}}